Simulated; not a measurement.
{"formula": "BiCuO3", "space_group": "Pnma", "property": "large polarons", "method": {"name": "r²SCAN, by Fröhlich's model and Feynman's solution of it, from the band masses, the Born charges and the vibrations at Γ", "program": "dft", "known_error": "In our tests on six simple semiconductors and halides, the electrons' coupling lay within 20% of the value that follows from measurements in five (listed by Devreese, arXiv:cond-mat/0004497) and was half of it in CuCl (whose measured phonon we took from memory), and holes, edges of d or f bands and compounds of Pb, Bi or Po weren't tested."}, "notes": ["Spin–orbit coupling is left out. Where an edge is made of the levels of Bi, other than s levels, it can change that carrier's mass severalfold, and the other values change with the mass.", "Masses are in electron masses, at the polar phonons' energy from each band edge, and α is the Fröhlich coupling. The model leaves out short-range forces, which can trap a carrier whatever its α.", "Here k is in the reciprocal vectors of the cell that is given.", "The remaining notes are on the crystal's structure and ground state.", "r²SCAN binds monovalent Cu in oxides too weakly against divalent Cu and the metal, by about 0.1 eV for each Cu atom in our test against measurement. So it makes Cu₂O unstable against CuO and Cu, though the real one is stable.", "r²SCAN puts Cu's and Ag's filled d levels too high, so such a compound's gap is typically 0.8 to 1.5 eV too narrow, and can close."], "caution": "Some of these results are doubtful; see the notes after them.", "structure": {"cell": {"a": 8.892, "b": 6.124, "c": 5.299}, "sites": [["Bi", "4c", 0.1832, 0.25, 0.5123], ["Cu", "4a", 0, 0, 0], ["O", "4c", 0.4266, 0.25, 0.6507], ["O", "8d", 0.1701, 0.4963, 0.8163]], "relaxed_in": "r²SCAN", "starting_structure": "a calculated one from the Alexandria database"}, "values": {"electron_frohlich_coupling": 1.54, "electron_polaron_binding_meV": 56, "electron_polaron_mass_m_e": 2.2, "hole_frohlich_coupling": null, "hole_polaron_binding_meV": null, "hole_polaron_mass_m_e": null, "mean_longitudinal_polar_phonon_meV": 36}, "ground_state": {"method": "r²SCAN", "program": "dft", "energy_above_hull_meV_per_atom": 28, "magnetic_order": "none"}, "notes_on_the_results": {"notes": ["ε∞ is 8.49 and ε₀ is 16.2, and 1/ε∞ − 1/ε₀, as a mean over directions, is 0.0568. The longitudinal polar modes that screen most lie between 14 and 84 meV. One mean stands for them only roughly.", "Electrons, at a point near k = (0, 0.24, 0.22): the conductivity mass is 1.6, and α uses ⟨√m⟩² = 1.7. Summed over the polar modes, α is 1.54, and with a mean phonon of 35 meV the length √(ħ/2mω) is 7.9 Å. The polaron is bound by 55.8 meV, and its mass is 2.2.", "Holes, at a point near k = (0.33, 0, 0): the conductivity mass is 0.21, and α uses ⟨√m⟩² = 4.4. Summed over the polar modes, α is 2.42, and with a mean phonon of 36 meV the length √(ħ/2mω) is 4.9 Å. That is only a few atomic spacings, so the model's values are rough, and the carrier may well trap itself and hop. The polaron is bound by 89.1 meV, and its mass is 0.24. With the band's anisotropy, the coupling is taken to add to the polaron's mass as α = 0.77 would in a round band. By direction and band, the masses run from about 2.6 to 23 or more, so one mass stands for them only roughly. None of these numbers for the holes counts as a value, since in some directions their band turns back short of the energy at which its mass is fitted, which can make the conductivity mass several times too light.", "With so narrow a calculated gap, ε∞ and a light band's mass can be far off, and the polarons' values with them.", "The remaining notes are on the crystal's structure and ground state.", "The crystal's relaxation moved far from the starting structure."]}, "run_times": {"this_property": ["r²SCAN DFPT Γ-point phonons, permittivity and Born charges with their ground state (20 atoms, 90 k-points, further k-points of its own for the field's response): 86 s on 16 vCPUs (AMD EPYC).", "r²SCAN single point with band energies, 2 runs (20 atoms, 90 k-points): 16 s (bands at 203 k-points) and 16 s (bands at 98 k-points) on 16 vCPUs (AMD EPYC).", "r²SCAN single point with band energies, 2 runs (20 atoms, 90 k-points): 23 s (bands at 6 k-points) and 24 s (bands at 10 k-points) on 4 vCPUs (AMD EPYC).", "Together these used 35 vCPU-minutes."]}}